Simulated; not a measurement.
{"series": "Guests making the same hops into vacancies of amorphous W₃₉Si₂₃N₃₈, in which only the guest changes", "guest": "V", "host": "amorphous W₃₉Si₂₃N₃₈", "what": "One V atom on a site of W, hopping into a vacancy of that site's element beside it. A real glass needn't diffuse by vacancies, which can close up, above all when it's warm.", "method": "Plane-wave PAW DFT in our DFT code, in neutral cells at the host's own lattice, with a Gaussian smearing of 0.1 eV and no vibrational terms. r²SCAN relaxed the atoms to about 0.025 eV/Å, and ran climbing-image elastic bands to 0.06, at the one k-point (¼, ¼, ¼) and without the program's default test that a top has only one unstable direction. Its energies are single points with a search for lower electronic states, on a shifted 2×2×2 mesh, with a smooth cutoff centred on 510 eV, and are extrapolated to no smearing. PBEsol and RPBE have the same structures, scaled to the host's volume in that functional, with no relaxation or search of their own, so a very low barrier can come out negative. They start from r²SCAN's state, or for a foreign guest from V to Ni afresh, with a moment on it.", "search": "The learned potential PET-MAD-S 1.6 tried 24 random vacancies, each with up to three of its nearest like atoms. 21 stayed open at both ends of a hop with a barrier, and each took its easiest such hop. r²SCAN ran 12 of them for the host's own atom, and these are among those that it confirmed. So they aren't a fair sample of all its sites, and probably favour that atom over a guest. A guest starts from that atom's band. The potential also relaxed three bowed paths for it, and r²SCAN ran the lowest that went another way, if that was about as low. Other neighbours' hops, and the vacancy's way back round the guest, weren't tried.", "definitions": "The substitution energy is that of exchanging a host atom for the guest, with both elements as reservoirs. It and the binding count from any lower state to which the host relaxed once its atom was put back (host_settled_by_eV). A vacancy's formation energy is against its own element too. The binding is positive where the guest makes the vacancy cheaper to form. The barrier is the path's top over its start. The activation over the host's own atom is the guest's barrier, less that atom's on the same hop and less the binding. An element's reference is its crystal, relaxed in each functional: body-centred cubic V; body-centred cubic W. A rate is (kT/h) exp(−barrier/kT), with that prefactor assumed, for a guest that is already at the start. It ignores the hop back, and so is no rate of diffusion. Neighbours lie within 0.45 Å of the sum of the two covalent radii. Charges and volumes are Bader's, and are null where the program warned of unstable basins at or beside the guest, and for Be, whose charges proved erratic. Moments are Hirshfeld's, and in a host that is otherwise no magnet a small one on the cell alone may be an artefact. atoms_near lists those within 3.6 Å of the guest, by their x, y and z from it in Å. band is at the one k-point, and gives each image's distance of the guest from its start in Å, and its energy in eV. Of the other bands, an unfinished one was usually stopped as too high, so its top is no saddle, and one to no well ends under 0.05 eV below its top. band's_warnings are the program's own codes. estimated_change_at_a_relaxed_volume_eV comes from the pressures and the bulk modulus, and isn't included in any value.", "lab_check": "This sort of host hasn't been checked. In metallic glasses, changes between guests in the main method's mean activation over the host's own atom missed those in measured activation energies of diffusion by 105% of their size.", "known_errors": "Sites differ, and one guest's barriers in one host scatter by a median 60% of their mean. A missed path leaves a barrier too high. Twice as many bowed paths from another seed moved 48 barriers by a mean of 0.000 eV (0.0% of their mean size). Going from the one k-point to the mesh moved 1309 barriers of voids and vacancies by a mean of 0.05 eV (5% of their mean size), and a 3×3×3 mesh then moved 16 voids' barriers by a mean of 0.02 eV (1% of their mean size). VASP's r²SCAN, on the same structures, differed from 23 barriers by a mean of 0.005 eV (0.5% of their mean size). The test of a top's order left 13 voids' barriers unchanged, 12 of them in metallic glasses. Three more, in trial cells of nitrides, gave no comparison, as the repeat found a lower start. No larger cell was tried.", "the_host": {"cells": "3 periodic cells with no surface, chosen from four or five for a low energy and no strong Bragg peak, though so small a cell can be partly ordered or demixed. Learned potentials quenched them from the melt (NEP89, under 1 GPa, at about 7 and 30 K/ps), with springs to keep hot anions from pairing. The learned PET-MAD-S 1.6 annealed each briefly and kept whichever of 330 or more local disturbances, swaps of unlike atoms among them, lowered it, and r²SCAN relaxed it to about zero stress. Such a glass can still settle further, and a deposited film can be more porous, less pure or crystalline.", "atoms_in_a_cell": {"N": 43, "Si": 26, "W": 43}, "in_r²SCAN_without_spin": {"density_g_cm3": 10.99, "one_cell's_rough_bulk_modulus_GPa": 190, "states_at_the_Fermi_level_per_eV_and_atom": 0.27, "mean_Bader_charges_e": {"N": -1.89, "Si": 1.61, "W": 0.91}}}, "over_the_hops": {"on_W_sites": {"substitution_energy_eV": {"count": 4, "mean": {"r²SCAN": -1.32, "PBEsol": -1.04, "RPBE": -1.12}, "r²SCAN's_range": [-1.87, -0.9], "r²SCAN's_standard_error": 0.22, "methods'_agreement_beyond_0.05_eV": {"on_each_member's_sign": {"agree": 4, "disagree": 0}, "on_each_pair's_order": {"agree": 6, "disagree": 0}}}, "binding_to_the_vacancy_eV": {"count": 4, "mean": {"r²SCAN": -0.22, "PBEsol": -0.21, "RPBE": -0.19}, "r²SCAN's_range": [-0.59, 0.11], "r²SCAN's_standard_error": 0.15, "methods'_agreement_beyond_0.05_eV": {"on_each_member's_sign": {"agree": 2, "disagree": 0, "too_close_to_tell": 2}, "on_each_pair's_order": {"agree": 5, "disagree": 0, "too_close_to_tell": 1}}}, "barrier_eV": {"count": 4, "mean": {"r²SCAN": 0.99, "PBEsol": 1.02, "RPBE": 0.87}, "r²SCAN's_range": [0.74, 1.46], "r²SCAN's_standard_error": 0.16, "methods'_agreement_beyond_0.05_eV": {"on_each_member's_sign": {"agree": 4, "disagree": 0}, "on_each_pair's_order": {"agree": 5, "disagree": 0, "too_close_to_tell": 1}}}, "activation_over_the_host's_own_atom_eV": {"count": 4, "mean": {"r²SCAN": -0.26, "PBEsol": -0.2, "RPBE": -0.23}, "r²SCAN's_range": [-0.63, 0.19], "r²SCAN's_standard_error": 0.17, "methods'_agreement_beyond_0.05_eV": {"on_each_member's_sign": {"agree": 4, "disagree": 0}, "on_each_pair's_order": {"agree": 5, "disagree": 0, "too_close_to_tell": 1}}}}}, "hops": [{"hop": 1, "cell": 1, "between_sites_of": "W", "barrier_eV": {"r²SCAN": 0.94, "PBEsol": 1.01, "RPBE": 0.75}, "end_over_start_eV": {"r²SCAN": -0.63, "PBEsol": -0.76, "RPBE": -0.84}, "substitution_energy_eV": {"r²SCAN": -1.87, "PBEsol": -1.39, "RPBE": -1.54}, "binding_to_the_vacancy_eV": {"r²SCAN": -0.59, "PBEsol": -0.69, "RPBE": -0.58}, "activation_over_the_host's_own_atom_eV": {"r²SCAN": 0.19, "PBEsol": 0.28, "RPBE": 0.17}, "barrier_of_the_host's_own_atom_eV": {"r²SCAN": 1.34, "PBEsol": 1.42, "RPBE": 1.16}, "vacancy's_formation_energy_with_no_guest_eV": {"PBEsol": 0.91, "RPBE": 0.62}, "log10_of_the_hop's_rate_per_s": {"100 °C": {"r²SCAN": 0.2, "PBEsol": -0.7, "RPBE": 2.8, "spread": 3.5}, "400 °C": {"r²SCAN": 6.1, "PBEsol": 5.6, "RPBE": 7.5, "spread": 1.9}}, "in_r²SCAN": {"with_no_vacancy": {"distance_from_the_site_Å": 0.3, "neighbours": {"N": {"count": 3, "shortest_Å": 1.97, "mean_Å": 2.15}, "Si": {"count": 2, "shortest_Å": 2.63, "mean_Å": 2.65}, "W": {"count": 7, "shortest_Å": 2.73, "mean_Å": 3.11}}, "charge_e": 1.3, "volume_Å³": 10.5, "moment_μB": 1.6, "cell's_moment_μB": 1.7, "moment's_size_in_each_method_μB": {"r²SCAN": 1.6, "PBEsol": 1.1, "RPBE": 1.3}}, "at_the_start": {"neighbours": {"N": {"count": 3, "shortest_Å": 1.99, "mean_Å": 2.18}, "Si": {"count": 2, "shortest_Å": 2.5, "mean_Å": 2.57}, "W": {"count": 5, "shortest_Å": 2.94, "mean_Å": 3.05}}, "charge_e": 1.32, "volume_Å³": 10.8, "moment_μB": 1.7, "cell's_moment_μB": 1.8, "moment's_size_in_each_method_μB": {"r²SCAN": 1.7, "PBEsol": 1.1, "RPBE": 1.4}, "atoms_near": "N 0.32 -1.96 -0.22; N -1.61 1.06 1.00; N -0.81 -0.41 -2.18; Si 2.09 1.17 0.73; Si -0.68 1.35 -2.17; W 1.70 -0.68 2.30; W -0.40 -2.51 1.53; W -2.44 -0.68 1.59; W 1.04 2.73 -0.98; N -3.06 -0.89 -0.47; Si -2.33 -1.21 -1.93; W -1.89 2.70 0.13; N -2.16 2.17 -1.82"}, "at_the_top": {"neighbours": {"N": {"count": 1, "shortest_Å": 1.92, "mean_Å": 1.92}, "Si": {"count": 2, "shortest_Å": 2.45, "mean_Å": 2.64}, "W": {"count": 7, "shortest_Å": 2.77, "mean_Å": 3.04}}, "charge_e": 1.15, "volume_Å³": 12.1, "moment_μB": 1.8, "cell's_moment_μB": 1.5, "moment's_size_in_each_method_μB": {"r²SCAN": 1.8, "PBEsol": 1.3, "RPBE": 1.5}}, "moving_most_across_the_top": "the guest", "at_the_end": {"neighbours": {"N": {"count": 2, "shortest_Å": 1.97, "mean_Å": 1.99}, "Si": {"count": 2, "shortest_Å": 2.45, "mean_Å": 2.53}, "W": {"count": 10, "shortest_Å": 2.85, "mean_Å": 3.06}}, "charge_e": 1.22, "volume_Å³": 10.0, "moment_μB": 0.8, "cell's_moment_μB": 1.1, "moment's_size_in_each_method_μB": {"r²SCAN": 0.7, "PBEsol": 0.0, "RPBE": 0.0}}, "jump_Å": 2.49, "neighbours_left_behind": 4, "other_atoms_that_moved_over_1_Å": [], "band": [[0.0, 0.0], [0.3, 0.23], [0.7, 0.67], [1.3, 0.94], [1.8, 0.48], [2.3, -0.41], [2.5, -0.67]], "moved_with_spin": true, "rise_in_the_cell's_pressure_from_start_to_top_GPa": 1.32, "estimated_change_at_a_relaxed_volume_eV": {"barrier": 0.03}}}, {"hop": 2, "cell": 1, "between_sites_of": "W", "barrier_eV": {"r²SCAN": 0.82, "PBEsol": 0.85, "RPBE": 0.8}, "end_over_start_eV": {"r²SCAN": -0.53, "PBEsol": -0.41, "RPBE": -0.59}, "substitution_energy_eV": {"r²SCAN": -1.48, "PBEsol": -1.13, "RPBE": -1.22}, "binding_to_the_vacancy_eV": {"r²SCAN": -0.29, "PBEsol": -0.11, "RPBE": -0.14}, "activation_over_the_host's_own_atom_eV": {"r²SCAN": -0.29, "PBEsol": -0.33, "RPBE": -0.27}, "barrier_of_the_host's_own_atom_eV": {"r²SCAN": 1.41, "PBEsol": 1.29, "RPBE": 1.21}, "log10_of_the_hop's_rate_per_s": {"100 °C": {"r²SCAN": 1.8, "PBEsol": 1.4, "RPBE": 2.1, "spread": 0.7}, "400 °C": {"r²SCAN": 7.0, "PBEsol": 6.8, "RPBE": 7.2, "spread": 0.4}}, "in_r²SCAN": {"with_no_vacancy": {"distance_from_the_site_Å": 0.3, "neighbours": {"N": {"count": 2, "shortest_Å": 1.87, "mean_Å": 1.95}, "Si": {"count": 2, "shortest_Å": 2.59, "mean_Å": 2.83}, "W": {"count": 5, "shortest_Å": 2.65, "mean_Å": 2.91}}, "charge_e": 1.24, "volume_Å³": 11.4, "moment_μB": 1.4, "cell's_moment_μB": 1.2, "moment's_size_in_each_method_μB": {"r²SCAN": 1.4, "PBEsol": 1.0, "RPBE": 1.2}}, "at_the_start": {"neighbours": {"N": {"count": 3, "shortest_Å": 1.76, "mean_Å": 2.11}, "Si": {"count": 1, "shortest_Å": 2.64, "mean_Å": 2.64}, "W": {"count": 4, "shortest_Å": 2.52, "mean_Å": 2.85}}, "charge_e": 1.33, "volume_Å³": 10.3, "moment_μB": 0.0, "atoms_near": "N 1.60 0.64 0.34; N -1.53 1.40 -0.55; N 0.44 -2.36 0.38; W 0.42 -1.81 -1.70; Si -1.86 -0.24 1.85; W -0.52 0.97 -2.45; W 2.67 -0.68 -0.71; N -1.76 -2.23 -1.13; Si -1.17 -2.92 0.39; N -0.84 2.54 1.83; Si -1.31 2.97 0.19; W -0.11 0.95 3.20; N -1.94 -2.04 1.84; Si 2.03 -2.42 1.28; N -0.40 -0.88 -3.37; Si -3.19 1.09 -1.13"}, "at_the_top": {"neighbours": {"N": {"count": 2, "shortest_Å": 1.79, "mean_Å": 1.94}, "Si": {"count": 2, "shortest_Å": 2.76, "mean_Å": 2.81}, "W": {"count": 5, "shortest_Å": 2.83, "mean_Å": 3.13}}, "charge_e": 1.26, "volume_Å³": 12.7, "moment_μB": 1.5, "cell's_moment_μB": 0.6, "moment's_size_in_each_method_μB": {"r²SCAN": 1.5, "PBEsol": 0.5, "RPBE": 1.1}}, "moving_most_across_the_top": "the guest", "at_the_end": {"neighbours": {"N": {"count": 1, "shortest_Å": 1.88, "mean_Å": 1.88}, "Si": {"count": 4, "shortest_Å": 2.39, "mean_Å": 2.52}, "W": {"count": 5, "shortest_Å": 2.54, "mean_Å": 3.03}}, "charge_e": 1.07, "volume_Å³": 11.1, "moment_μB": 0.7, "cell's_moment_μB": 0.8, "moment's_size_in_each_method_μB": {"r²SCAN": 0.7, "PBEsol": 0.0, "RPBE": 0.3}}, "jump_Å": 2.84, "neighbours_left_behind": 5, "other_atoms_that_moved_over_1_Å": [], "band": [[0.0, 0.0], [0.1, 0.31], [0.3, 0.34], [1.1, 0.9], [1.7, 0.56], [2.0, 0.31], [2.7, 0.18], [2.9, 0.16], [2.9, -0.41], [2.8, -0.66], [2.8, -0.53]], "band's_warnings": ["neb_electronic_states", "neb_end_point"], "moved_with_spin": true, "rise_in_the_cell's_pressure_from_start_to_top_GPa": 0.51, "estimated_change_at_a_relaxed_volume_eV": {"barrier": 0.02}}}, {"hop": 3, "cell": 2, "between_sites_of": "W", "barrier_eV": {"r²SCAN": 0.74, "PBEsol": 0.59, "RPBE": 0.45}, "end_over_start_eV": {"r²SCAN": 0.42, "PBEsol": 0.2, "RPBE": 0.13}, "substitution_energy_eV": {"r²SCAN": -0.9, "PBEsol": -0.78, "RPBE": -0.82}, "binding_to_the_vacancy_eV": {"r²SCAN": 0.11, "PBEsol": -0.02, "RPBE": 0.06}, "activation_over_the_host's_own_atom_eV": {"r²SCAN": -0.3, "PBEsol": -0.16, "RPBE": -0.21}, "barrier_of_the_host's_own_atom_eV": {"r²SCAN": 0.93, "PBEsol": 0.76, "RPBE": 0.6}, "vacancy's_formation_energy_with_no_guest_eV": {"r²SCAN": 1.03, "PBEsol": 1.45, "RPBE": 1.05}, "log10_of_the_hop's_rate_per_s": {"100 °C": {"r²SCAN": 2.9, "PBEsol": 4.9, "RPBE": 6.8, "spread": 3.9}, "400 °C": {"r²SCAN": 7.6, "PBEsol": 8.7, "RPBE": 9.8, "spread": 2.2}}, "in_r²SCAN": {"with_no_vacancy": {"distance_from_the_site_Å": 0.1, "neighbours": {"N": {"count": 2, "shortest_Å": 2.13, "mean_Å": 2.18}, "Si": {"count": 3, "shortest_Å": 2.46, "mean_Å": 2.61}, "W": {"count": 10, "shortest_Å": 2.5, "mean_Å": 3.09}}, "charge_e": 1.09, "volume_Å³": 9.9, "moment_μB": 0.0}, "at_the_start": {"neighbours": {"N": {"count": 2, "shortest_Å": 2.16, "mean_Å": 2.16}, "Si": {"count": 3, "shortest_Å": 2.43, "mean_Å": 2.54}, "W": {"count": 9, "shortest_Å": 2.73, "mean_Å": 3.15}}, "charge_e": 1.09, "volume_Å³": 11.0, "moment_μB": 1.3, "cell's_moment_μB": 1.2, "moment's_size_in_each_method_μB": {"r²SCAN": 1.3, "PBEsol": 0.6, "RPBE": 0.9}}, "at_the_top": {"neighbours": {"N": {"count": 2, "shortest_Å": 2.05, "mean_Å": 2.27}, "Si": {"count": 2, "shortest_Å": 2.51, "mean_Å": 2.64}, "W": {"count": 7, "shortest_Å": 2.63, "mean_Å": 2.99}}, "volume_Å³": 11.4, "moment_μB": 1.3, "cell's_moment_μB": 1.2, "moment's_size_in_each_method_μB": {"r²SCAN": 1.3, "PBEsol": 0.0, "RPBE": 0.6}}, "moving_most_across_the_top": "the guest", "at_the_end": {"neighbours": {"N": {"count": 1, "shortest_Å": 1.88, "mean_Å": 1.88}, "Si": {"count": 2, "shortest_Å": 2.46, "mean_Å": 2.55}, "W": {"count": 7, "shortest_Å": 2.77, "mean_Å": 2.97}}, "charge_e": 1.09, "volume_Å³": 11.3, "moment_μB": 0.6, "cell's_moment_μB": 0.8, "moment's_size_in_each_method_μB": {"r²SCAN": 0.6, "PBEsol": 0.0, "RPBE": 0.0}}, "jump_Å": 2.26, "neighbours_left_behind": 9, "other_atoms_that_moved_over_1_Å": [], "band": [[0.0, 0.0], [0.0, 0.25], [0.3, 0.41], [0.6, 0.41], [0.8, 0.47], [1.2, 0.64], [1.7, 0.37], [1.9, 0.45], [2.3, 0.4]], "band's_warnings": ["neb_end_point"], "moved_with_spin": true, "rise_in_the_cell's_pressure_from_start_to_top_GPa": 0.71, "estimated_change_at_a_relaxed_volume_eV": {"barrier": 0.02}}}, {"hop": 4, "cell": 3, "between_sites_of": "W", "barrier_eV": {"r²SCAN": 1.46, "PBEsol": 1.61, "RPBE": 1.48}, "end_over_start_eV": {"r²SCAN": -0.33, "PBEsol": -0.21, "RPBE": -0.09}, "substitution_energy_eV": {"r²SCAN": -1.03, "PBEsol": -0.85, "RPBE": -0.9}, "binding_to_the_vacancy_eV": {"r²SCAN": -0.1, "PBEsol": -0.03, "RPBE": -0.08}, "activation_over_the_host's_own_atom_eV": {"r²SCAN": -0.63, "PBEsol": -0.61, "RPBE": -0.6}, "barrier_of_the_host's_own_atom_eV": {"r²SCAN": 2.19, "PBEsol": 2.25, "RPBE": 2.16}, "log10_of_the_hop's_rate_per_s": {"100 °C": {"r²SCAN": -6.9, "PBEsol": -8.9, "RPBE": -7.2, "spread": 2.0}, "400 °C": {"r²SCAN": 2.2, "PBEsol": 1.1, "RPBE": 2.0, "spread": 1.1}}, "in_r²SCAN": {"with_no_vacancy": {"distance_from_the_site_Å": 0.1, "neighbours": {"N": {"count": 2, "shortest_Å": 1.99, "mean_Å": 2.06}, "Si": {"count": 3, "shortest_Å": 2.46, "mean_Å": 2.68}, "W": {"count": 7, "shortest_Å": 2.64, "mean_Å": 2.89}}, "charge_e": 1.14, "volume_Å³": 9.8, "moment_μB": 0.0}, "at_the_start": {"neighbours": {"N": {"count": 2, "shortest_Å": 1.9, "mean_Å": 1.99}, "Si": {"count": 3, "shortest_Å": 2.4, "mean_Å": 2.62}, "W": {"count": 6, "shortest_Å": 2.68, "mean_Å": 2.93}}, "charge_e": 1.15, "volume_Å³": 10.0, "moment_μB": 0.0, "atoms_near": "N -0.68 0.25 1.75; N -1.18 -1.69 -0.33; Si 0.55 -2.29 -0.46; Si 1.65 0.76 -1.69; W -0.87 1.56 -2.00; W 2.65 0.29 0.57; W -2.38 -0.50 -1.56; W 0.92 1.07 2.58; Si -2.27 -0.38 1.89; W -0.93 2.90 0.64; Si 1.57 2.75 0.17; N -3.19 0.04 0.46; W 0.27 -1.50 -2.84; N 2.75 -1.86 1.39"}, "at_the_top": {"neighbours": {"N": {"count": 3, "shortest_Å": 1.87, "mean_Å": 2.09}, "Si": {"count": 3, "shortest_Å": 2.31, "mean_Å": 2.63}, "W": {"count": 2, "shortest_Å": 2.54, "mean_Å": 2.61}}, "charge_e": 1.29, "volume_Å³": 10.3, "moment_μB": 0.7, "cell's_moment_μB": 0.5, "moment's_size_in_each_method_μB": {"r²SCAN": 0.7, "PBEsol": 0.0, "RPBE": 0.3}, "atoms_near": "N -1.17 0.82 1.21; N 1.85 -0.79 0.49; Si -0.24 -1.82 -1.40; N -1.79 -1.03 -1.06; Si 0.71 0.94 -2.24; W 2.22 1.22 -0.20; W 0.37 1.78 1.97; Si -2.80 0.30 1.17; N -3.00 -1.40 1.14"}, "moving_most_across_the_top": "the guest", "at_the_end": {"neighbours": {"N": {"count": 4, "shortest_Å": 1.9, "mean_Å": 2.09}, "Si": {"count": 2, "shortest_Å": 2.51, "mean_Å": 2.69}, "W": {"count": 5, "shortest_Å": 2.79, "mean_Å": 2.95}}, "charge_e": 1.49, "volume_Å³": 9.5, "moment_μB": 0.8, "cell's_moment_μB": 0.6, "moment's_size_in_each_method_μB": {"r²SCAN": 0.8, "PBEsol": 0.0, "RPBE": 0.4}}, "jump_Å": 2.69, "neighbours_left_behind": 7, "other_atoms_that_moved_over_1_Å": [], "band": [[0.0, 0.0], [0.1, 0.13], [0.4, 0.34], [0.7, 0.44], [0.1, 0.26], [0.1, 0.08], [0.8, 0.94], [1.1, 1.35], [1.7, 1.01], [2.4, 0.0], [2.7, -0.32]], "moved_with_spin": true, "rise_in_the_cell's_pressure_from_start_to_top_GPa": 0.53, "estimated_change_at_a_relaxed_volume_eV": {"barrier": 0.01}}}], "run_times": ["r²SCAN relaxations and elastic bands in our DFT code, for a hop into a vacancy, 4 runs (111 atoms): 34 to 45 s each on one H200.", "searches for lower electronic states, and single points in r²SCAN, PBEsol and RPBE, in our DFT code, 6 runs (111 to 112 atoms): 32 to 93 s each on one H200.", "a search for paths on the learned potential PET-MAD-S 1.6, 4 runs (111 atoms): 427 to 517 s each on 4 vCPUs (AMD EPYC, Intel Xeon).", "r²SCAN relaxations and elastic bands in our DFT code, for a hop into a vacancy, 4 runs (111 atoms): 78 to 117 s each on one H100.", "searches for lower electronic states, and single points in r²SCAN, PBEsol and RPBE, in our DFT code, 9 runs (111 to 112 atoms): 25 to 101 s each on one H100.", "r²SCAN relaxations in our DFT code, of a guest on the host's site, 4 runs (112 atoms): 224 to 855 s each on 8 vCPUs (AMD EPYC 9755, Intel Xeon 6975P-C).", "r²SCAN relaxation of an element's crystal in our DFT code, 2 runs (1 atoms): 9 to 10 s each on 8 vCPUs (AMD EPYC).", "PBEsol relaxation of an element's crystal in our DFT code, 2 runs (1 atoms): 7 to 8 s each on 8 vCPUs (AMD EPYC).", "RPBE relaxation of an element's crystal in our DFT code, 2 runs (1 atoms): 8 s each on 8 vCPUs (AMD EPYC)."]}